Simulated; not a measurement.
{"formula": "Ca2LaCu2GaO7", "space_group": "P1", "property": "orbital make-up of the electronic states", "method": {"name": "r²SCAN+U (U = 3 eV on Cu), with Löwdin's projections of the states", "program": "our DFT code", "known_error": "In our tests on eleven compounds of Cr to Ni, VASP's U, which acts on other orbitals than our DFT code's, gave the d states 1 to 9 points more of the valence edge, in one made the lowest empty state another band's, and moved the d states' centre up by up to 0.4 eV and the anion's p down by up to 0.6 in the five where those were compared, while another choice of orbitals often changes a share by 10 to 60% of itself."}, "notes": ["Our DFT code projects the states on free atoms' orbitals, made orthogonal by Löwdin's method, and our own script averages over energy, so counts and shares are approximate.", "A shell's centre is the mean energy of the middle 80% of its filled states, over all its element's atoms, and its marks are the means around their 10% and 90% points. Its count includes its share of the bonds, so a formally empty shell has one too.", "What a shell has below the lowest energy that is counted, as in the 2s bands of N, O and F, is left out, so its count can be short.", "Energies are from the valence-band top, and states are counted down to −12 eV, or −17 for Ga 4s. A shell may have gaps between its marks, so its centre is a mean and needn't be a level. Weight in a distant band can pull a mark far out, and the centre too.", "The U lowers the filled states of the shell that it acts on and raises the empty ones, so these figures depend on its size.", "The shares of the highest filled and the lowest empty state are means over any states that are degenerate with them. Those within 0.3 eV can differ, since a flatter band nearby can outweigh that state.", "The rest of the states lies in shells that aren't named, such as most elements' outer s, or in no orbital, as between the atoms. Most metals' empty p shells aren't projected on, so their neighbours' counts and shares take in part of that weight.", "The empty d shell of Ca is projected on for the shares, and not for the counts.", "The d shells of Ca and La are wide enough to take in part of the neighbours' states, so their weight in the filled states can be too high.", "The f shell of La is empty in the free atom, so its count is mixed in from other states, and its weight in the filled states depends much on the projection.", "The remaining notes are on the crystal's structure and ground state.", "In our tests on ten oxides and oxychlorides of divalent Cu, the gap in r²SCAN with a U missed measured ones by 0.4 eV on average, and was from 1.0 too narrow to 0.4 too wide.", "r²SCAN+U can choose the wrong magnetic order, or give one to a crystal that really has none."], "caution": "The crystal's structure or ground state is in some doubt; see the notes after the results.", "values": {"filled_shells": {"La 5d": {"electrons_per_atom": 1.2, "centre_eV": -3.44, "lower_mark_eV": -5.7, "upper_mark_eV": -1.7}, "La 4f": {"electrons_per_atom": 0.2, "centre_eV": -2.37, "lower_mark_eV": -4.9, "upper_mark_eV": -1.1}, "Cu 3d": {"electrons_per_atom": 9.2, "centre_eV": -3.93, "lower_mark_eV": -5.7, "upper_mark_eV": -1.6}, "Ga 4s": {"electrons_per_atom": 0.5, "centre_eV": -6.25, "lower_mark_eV": -7.2, "upper_mark_eV": -4.2}, "Ga 4p": {"electrons_per_atom": 0.8, "centre_eV": -3.97, "lower_mark_eV": -5.3, "upper_mark_eV": -2.3}, "O 2p": {"electrons_per_atom": 5.1, "centre_eV": -2.84, "lower_mark_eV": -5.5, "upper_mark_eV": -1.2}}, "shares_within_0.3_eV_of_the_valence_band_top_percent": {"O 2p": 71, "Cu 3d": 24, "Ca 3d": 1, "the rest": 4}, "shares_within_0.3_eV_of_the_conduction_band_bottom_percent": {"Cu 3d": 64, "O 2p": 22, "La 4f": 1, "Ca 3d": 1, "the rest": 13}, "shares_of_the_highest_filled_state_percent": {"O 2p": 74, "Cu 3d": 21, "the rest": 3}, "shares_of_the_lowest_empty_state_percent": {"Cu 3d": 65, "O 2p": 19, "La 4f": 1, "Ca 3d": 1, "the rest": 15}}, "structure": {"cell": {"a": 5.39, "b": 5.532, "c": 11.711, "alpha": 77.3, "beta": 77.09, "gamma": 89.91}, "sites": [["Ca", "1a", 0, 0, 0], ["Ca", "1a", 0.154, 0.0984, 0.7139], ["Ca", "1a", 0.4988, 0.4294, 0.0025], ["Ca", "1a", 0.8082, 0.8102, 0.3922], ["La", "1a", 0.3163, 0.2518, 0.4015], ["La", "1a", 0.6674, 0.6139, 0.7043], ["Cu", "1a", 0.0879, 0.5351, 0.8604], ["Cu", "1a", 0.2507, 0.6935, 0.5466], ["Cu", "1a", 0.5864, 0.0325, 0.8596], ["Cu", "1a", 0.7495, 0.1988, 0.5487], ["Ga", "1a", 0.3828, 0.8066, 0.1944], ["Ga", "1a", 0.8873, 0.443, 0.1952], ["O", "1a", 0.0323, 0.752, 0.1992], ["O", "1a", 0.0501, 0.3639, 0.0581], ["O", "1a", 0.3483, 0.7795, 0.8538], ["O", "1a", 0.3449, 0.2887, 0.8337], ["O", "1a", 0.3922, 0.8638, 0.3414], ["O", "1a", 0.4702, 0.9634, 0.5635], ["O", "1a", 0.5322, 0.4767, 0.5331], ["O", "1a", 0.5352, 0.4937, 0.1954], ["O", "1a", 0.5463, 0.0125, 0.0579], ["O", "1a", 0.8503, 0.7955, 0.85], ["O", "1a", 0.8411, 0.3003, 0.8411], ["O", "1a", 0.884, 0.2379, 0.3415], ["O", "1a", 0.9771, 0.9218, 0.5567], ["O", "1a", 1.0223, 0.4141, 0.5596]], "relaxed_in": "r²SCAN+U (U = 3 eV on Cu)", "starting_structure": "a calculated one from the Materials Project"}, "ground_state": {"method": "r²SCAN+U", "program": "our DFT code", "energy_above_hull_meV_per_atom": 40, "magnetic_order": "ferrimagnetic"}, "notes_on_the_results": {"notes": ["The remaining notes are on the crystal's structure and ground state.", "Its opposed Cu moments are equal, as in an antiferromagnet, and it counts as ferrimagnetic only because no symmetry relates their sites.", "The electrons with a U may settle in several states, and this is the lowest that a search found in this cell."]}, "run_times": {"this_property": ["Our DFT code, r²SCAN+U single point with density of states, 2 runs (26 atoms, 108 k-points, 605-point k-mesh for the density of states, spin-polarised): 7.2 to 9.3 min each on 16 vCPUs (AMD EPYC).", "Of these, the runs added for the analysis of the shells (methods run: r²SCAN+U) used 1.9 vCPU-hours.", "Of these, the runs added for the analysis of the band edges (methods run: r²SCAN+U) used 2.5 vCPU-hours.", "A calculation may also rest on runs that weren't added for it."]}}